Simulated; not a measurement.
{"formula": "AgIn", "space_group": "C2/m", "property": "plasma frequency and Fermi velocity", "method": {"name": "r²SCAN", "program": "The DFT code and BoltzTraP2 26.3.1", "known_error": "In our tests on 28 metals, its plasma frequencies missed the measured ones by 13% in the median and were mostly too high, most of all in the magnets Fe and FeSn, at 1.7 and 2.6 times the measured."}, "notes": ["BoltzTraP2 interpolated the bands from 1990 irreducible k-points. The sums over the Fermi surface are at 300 K, without spin–orbit coupling. The plasma frequency is Drude's, unscreened. All electrons are taken to have one mean free path λ, which isn't calculated. Correlations that make electrons heavier are left out."], "values": {"plasma_frequency_eV": 7.55, "rms_fermi_velocity_1e5_m_per_s": 12.6, "resistivity_times_mean_free_path_1e-16_ohm_m2": 11.3, "lowest_plasma_frequency_eV": 7.37, "highest_plasma_frequency_eV": 7.76, "resistivity_times_mean_free_path_along_best_axis_1e-16_ohm_m2": 10.6, "resistivity_times_mean_free_path_along_worst_axis_1e-16_ohm_m2": 12.6}, "structure": {"cell": {"a": 11.882, "b": 3.005, "c": 4.951, "beta": 109.21}, "sites": [["Ag", "4i", 0.146, 0, 0.3188], ["In", "4i", 0.3925, 0, 0.2048]], "relaxed_in": "r²SCAN", "starting_structure": "a calculated one from the Alexandria database"}, "ground_state": {"method": "r²SCAN", "program": "dft", "energy_above_hull_meV_per_atom": 51, "magnetic_order": "none"}, "notes_on_the_results": {"notes": ["The plasma frequency is 7.76 eV at 9° from c, 7.52 along b and 7.37 at 9° from the normal to the bc plane, with a root mean square of 7.55. On their own k-mesh, these sums have 0.28 states per eV and atom at the Fermi level.", "The resistivity times λ is 10.6 × 10⁻¹⁶ Ω m² at 7° from the normal to the ab plane, 11.0 along b and 12.6 at 7° from a, with a harmonic mean of 11.3.", "The remaining notes are on the crystal's structure and ground state.", "Another structure of this formula, one from Alexandria in space group Pnma, lies 15 meV per atom below the crystal."]}, "run_times": {"this_property": ["r²SCAN single point with band energies, 3 runs (4 atoms, 600 k-points): from 22 s (bands at 264 k-points) to 29 s (bands at 320 k-points) on 4 vCPUs (Intel Xeon), summing to 74 s.", "r²SCAN single point with band energies, 2 runs (4 atoms, 600 k-points): 7 s (bands at 796 k-points) and 18 s (bands at 1,990 k-points) on 16 vCPUs (Intel Xeon).", "BoltzTraP2, band interpolation and Boltzmann transport, 3 runs (4 atoms, 4 bands): from 5 s (264 irreducible k-points) to 14 s (1,990 irreducible k-points) on 4 vCPUs (AMD EPYC), summing to 24 s.", "Together these used 13 vCPU-minutes."]}}